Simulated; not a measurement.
{"formula": "AgBSe2", "space_group": "P-1", "property": "dielectric response", "method": {"name": "r²SCAN perturbation theory for the field, and r²SCAN+rVV10 finite displacements for the vibrations, at 0 K", "program": "dft", "known_error": "In our tests against measurements, in r²SCAN, electronic permittivities over 5, in transition metals' compounds, were typically 16% too high (12 crystals), and static ones under 20 in those compounds were 13% off (10, mostly measured at room temperature)."}, "notes": ["In our tests on crystals that have gaps under 1.5 eV and no Pb or Bi, the electronic permittivity was up to 40% off.", "The indices and the reflectance, at normal incidence, hold well below the gap and above the vibrations, and the polarisability is by Clausius and Mossotti's relation. A single permittivity is a mean over directions, and the single index and the reflectance follow from the mean electronic permittivity. The principal indices are listed lowest first, and the birefringence is their spread.", "Tensors have x along a and y in the plane of a and b, and a Born tensor is that of the atom at its site's listed position, with a row for each direction of the field. An element's sites are numbered in the structure's order.", "The listed frequencies are harmonic, at Γ and transverse, with each degenerate set given once. Stability away from Γ wasn't calculated.", "The remaining notes are on the crystal's structure and ground state.", "r²SCAN+rVV10 puts Cu's and Ag's filled d levels too high, so such a compound's gap is typically 0.6 to 1.1 eV too narrow, and can close."], "caution": "Some of these results are doubtful; see the notes after them.", "structure": {"cell": {"a": 4.411, "b": 7.189, "c": 7.056, "alpha": 59.59, "beta": 85.59, "gamma": 88.16}, "sites": [["Ag", "2i", 0.245, 0.1204, 0.5056], ["B", "2i", 0.1033, 0.5802, 0.6024], ["Se", "2i", 0.1013, 0.7085, 0.2771], ["Se", "2i", 0.2682, 0.6894, 0.7714]], "relaxed_in": "r²SCAN+rVV10", "starting_structure": "a calculated one from the Alexandria database"}, "values": {"static_permittivity": 7.8, "electronic_permittivity": 5.83, "ionic_permittivity": 1.97, "refractive_index": 2.41, "principal_refractive_indices": [2.163, 2.423, 2.635], "birefringence": 0.472, "reflectance_below_the_gap": 0.172, "electronic_polarisability_Å3_per_formula_unit": 14.2, "static_permittivity_tensor": [[9.31, 1.37, 0.43], [1.37, 9.08, 0.51], [0.43, 0.51, 5.02]], "electronic_permittivity_tensor": [[6.19, 0.48, 0.14], [0.48, 6.59, 0.21], [0.14, 0.21, 4.71]], "born_charges_e": [{"site": "Ag", "mean": 0.88, "tensor": [[1.2, 0.26, -0.26], [0.1, 0.94, -0.12], [-0.09, -0.13, 0.5]]}, {"site": "B", "mean": 1.38, "tensor": [[1.06, 0.82, 0.77], [1.03, 2.45, 0.76], [0.34, 0.49, 0.63]]}, {"site": "Se1", "mean": -0.87, "tensor": [[-0.44, -0.43, -0.17], [-0.61, -1.56, -0.18], [-0.02, -0.17, -0.6]]}, {"site": "Se2", "mean": -1.39, "tensor": [[-1.82, -0.64, -0.35], [-0.52, -1.83, -0.46], [-0.24, -0.19, -0.53]]}], "infrared_active_frequencies_cm-1": [48, 80, 91, 117, 163, 235, 336, 692, 761], "permittivity_that_each_adds": [0.59, 0.55, 0.21, 0.12, 0.11, 0.02, 0.05, 0.07, 0.25], "other_optical_frequencies_cm-1": [46, 71, 81, 98, 122, 145, 172, 184, 271, 335, 573, 849], "highest_polar_longitudinal_frequency_cm-1": 806}, "ground_state": {"method": "r²SCAN+rVV10", "program": "dft", "energy_above_hull_meV_per_atom": 117, "magnetic_order": "none"}, "notes_on_the_results": {"notes": ["Light that passes straight through the layers has indices of 2.423 and 2.627, which differ by 0.204. The least direct gap is only 1.12 eV in r²SCAN+rVV10, whose gaps are usually too narrow, so the electronic permittivity and the figures that grow with it may be too large. In our tests r²SCAN's ε∞ was 7% above measurement in GaAs, but 29% in Cu₂O, whose band edge has d states.", "For a field straight across the layers the static permittivity is 5.02. Of the 1.97 that the ions add to the mean permittivity, 0.59 comes from the vibration at 48 cm⁻¹ (kinetic energy 56% Ag and 41% Se), 0.55 from that at 80 cm⁻¹ (94% Se) and 0.25 from that at 761 cm⁻¹ (92% B). The polar vibrations' mean frequency, weighted by what each adds and taken over inverse squares, is 72 cm⁻¹.", "The lowest optical vibration's kinetic energy is 78% Ag and 22% Se, and the highest one's 95% B.", "The structure's symmetry forbids piezoelectricity.", "The remaining notes are on the crystal's structure and ground state.", "Another structure of this formula, one built by analogy with a form of CuBSe₂, in space group I-42d, lies 71 meV per atom below the crystal."]}, "run_times": {"this_property": ["r²SCAN+rVV10 finite-difference Γ-point phonons with their ground state (8 atoms, 140 k-points): 3.7 min on 16 vCPUs (Intel Xeon).", "r²SCAN DFPT permittivity and Born charges with their ground state (8 atoms, 140 k-points, further k-points of its own for the field's response): 93 s on 16 vCPUs (AMD EPYC).", "Together these used 84 vCPU-minutes."]}}